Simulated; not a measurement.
{"title": "H₂O breaking the Ge–Ge back bond of (*Ge)₃GeF, on Ge(111), with one H on each top Ge atom", "sort": "cleavage of a back bond", "process": "chemical etching, by neutral molecules or atoms in a vacuum, with no ions, light or solvent", "equation": "(*Ge)₃GeF + H₂O(g) → (*Ge)₂GeF(OH) + *GeH", "notation": "A star marks an atom that is bound to the rest of the solid, a dot a dangling bond, and (g) one molecule or atom in the gas.", "surface": "Ge(111), with one H on each top Ge atom. On the reacting Ge atom, F took the place of H.", "molecules": ["H₂O, water"], "series": [{"series": "A molecule breaks one of a surface atom's bonds (the proton's relay: none; the surface: Ge(111), with one H on each top Ge atom; the site: 1; the bond: to *Ge (a back bond); the atom's end groups: F; the atom's bonds to the solid: 3)", "what_changes": "the etchant", "here": "H₂O"}, {"series": "A molecule breaks one of a surface atom's bonds (the etchant: H₂O; the proton's relay: none; the surface: Ge(111), with one H on each top Ge atom; the site: 1; the bond: to *Ge (a back bond); the atom's bonds to the solid: 3)", "what_changes": "the atom's end groups", "here": "F"}, {"series": "A molecule breaks one of a surface atom's bonds (the etchant: H₂O; the proton's relay: none; the atom's end groups: F; the atom's bonds to the solid: 3; the kind of bond: one to the solid)", "what_changes": "the surface and its site, and where an atom has unlike bonds the one that breaks", "here": "Ge(111), with one H on each top Ge atom; site 1; (*Ge)₃GeF; bond to *Ge (a back bond)"}, {"series": "A molecule breaks one of a surface atom's bonds (the etchant: H₂O; the proton's relay: none; the surface: Ge(111), with one H on each top Ge atom; the site: 1; the atom's end groups at first: F; the kind of bond: one to the solid; the earlier steps' gas: HF)", "what_changes": "the number of earlier steps on that atom", "here": "0, (*Ge)₃GeF, bond to *Ge (a back bond)"}], "method": {"slab": "The slab was cut from the bulk crystal, with 3 bilayers and an H-capped back. The lowest bilayer and its H are held. For this record DFT relaxed all but the 27 held atoms of the slab's 72 (Ge₅₄H₁₇F), in a periodic cell of 12.00 by 12.00 Å at 120° (1.25 nm²) that is 27.5 Å high. The cell's sides and the held atoms' places were set beforehand, with our DFT code, another plane-wave PAW code.", "dft": "Plane-wave PAW DFT in VASP 6.6.1, with a cutoff of 500 eV, a 2×2 mesh of k-points shifted from Γ by 0.5 and 0.5 of a step, Gaussian smearing of 0.01 eV and a dipole correction. Each gas is one molecule in a box, at the same cutoff. The PAW datasets are VASP's F_GW_new, Ge_GW, Ge_d, H_GW and O_GW_new, whose projectors are applied in real space on slabs. Of an element's two, the one with the d shell as valence is for its atoms in the bonds that the search named, those that leave, those bound to N, O or F before the step, and a gas's. Structures were converged on r²SCAN+rVV10's own forces, to 0.03 eV/Å unless a doubt says otherwise, by our optimiser, in which a learned potential only chooses the next point. Each energy is then a single point from a fresh start, with its total moment held at a whole number. Where a closed shell on a slab had orbitals that polarise easily, or a narrow gap, a start with opposed moments was tried too, and a triplet if that won, if the gap was narrow or, in r²SCAN+rVV10, if one atom had filled and empty levels close together. A molecule with a small gap was tried at other total moments. Other methods began from r²SCAN+rVV10's moments, and on a slab kept an open shell's total. The lowest state is given, and that search can miss a lower one. The values in HSE06-D3(BJ), rev-vdW-DF2 and RPBE are such single points on r²SCAN+rVV10's structures, and not those methods' own minima or saddles. RPBE has no dispersion term, so can put a state that dispersion binds, as it does a large adsorbed molecule, far too high. Short launches in RPBE start each run, seed its spins, and print the charges of r²SCAN+rVV10's orbitals, which they then hold still. Their energies and forces, of which VASP can warn, aren't used. HSE06's exact exchange is on VASP's coarser grid (PRECFOCK = Fast), which by an estimate puts about 1% of such cases off by 0.02 to 0.05 eV, or over 10% of a small value.", "search": "Paths were searched with the potential PET-MAD (PET-MAD-S 1.6, learned from r²SCAN without spin), with D3(BJ) added. From 3 choices of reacting atoms it relaxed 100 poses with the bonds half made, tried to climb from 6 of them to saddles, and drove the bonds from 10 other starts, and found 16 paths, repeats included. 2 of the lowest paths were then tried in DFT. The record gives one that runs downhill from the gas if there is one, and otherwise the lowest, preferring those without side reactions. Each saddle has a negative curvature in DFT, and was followed down on both sides. A lower path, or another reaction altogether, may exist. Any barrier between the gas and the path's start wasn't searched for in DFT. Beside those counts, a second search from 27 new starts, with another learned potential, offered DFT one further path. The lowest product was also sought by a second search, from new starts.", "clusters": "A value “on a cluster” is the slab's in HSE06-D3(BJ), plus the named method's less HSE06-D3(BJ)'s on H17FGe7O, which is cut from each structure around the reacting atoms, with H on its 13 cut bonds. A gas is its own cluster. Those runs are PySCF's, all-electron and scalar-relativistic (X2C), with density fitting and no counterpoise correction. The functionals are in x2c-TZVPPall with added diffuse functions, and the VV10 and rVV10 terms are evaluated on densities that were converged without them. Whatever the cluster leaves out, such as most of a molecule's binding by dispersion, stays the hybrid's. As a test of the cut, the change from r²SCAN+rVV10 to HSE06-D3(BJ) in the barrier differs by 0.04 eV between cluster and slab, or 2% of that value. In six steps of deposition, ωB97M-V's values on a cluster lay a mean 0.07 eV (6%) from its values on the whole slab in our DFT code, mostly binding more, and 0.19 eV (25%) for one adsorption.", "zero_point_terms": "They are harmonic, from the vibrations of 13 atoms at and around the reacting bonds, with all the others held. DFT's are from central differences of 0.03 Å, which soften the turning of an X–H, so that a free H₂'s or HF's reads up to about 200i cm⁻¹. "}, "known_errors": ["Where 17 saddles from the same search were set against experiments, mostly for small molecules on silicon and metals, r²SCAN+rVV10's energy from the gas was off by 0.38 eV on average (70% of their mean size), and too low in 16. Against seven measured activation energies of eliminations from silanes, halodisilanes and germanes in the gas, r²SCAN+rVV10 with zero-point terms was off by 0.18 eV on average (8%), and missed our mark on the changes between like reactions (0.28 eV off, or about 100% of their mean size). On those molecules ωB97M-V (7%) and CCSD(T) (5%) met our marks. The highest step of one atom's removal didn't predict the measured activation energies of eight whole etches of Si and SiO₂, and missed our mark. Three of those, all by halogens or their atoms, had a stage for which no path to a stable product was found, and the other five were off by 0.8 eV on average (about 80%). These checks, and any counts of repeated searches, are from calculations in our DFT code, another code. The quickest 26 of 28 steps that were searched afresh in both codes had the same sort of outcome, though in one a search found only a part of the path. Their r²SCAN+rVV10 barriers and other energies differed by a mean 0.018 eV (under 2%), and by at most 0.05 eV but for two reaction energies (0.13 and 0.28 eV), whose searches probably found different products. The other 2 weren't compared.", "In a random 44 steps with a whole barrier, a harder search from another seed moved that by a mean 0.04 eV (3%), and lowered no highest saddle by over 0.05 eV, but in two it found only a barrier 0.3 or 0.5 eV (5 or 48%) higher. Of eight with a partial or stray path, it lowered one by 1.05 eV (75% of those barriers' mean). Of 11 with no barrier, it gave a saddle in one. ", "Energies are electronic ones, extrapolated to no smearing, with no zero-point, thermal or entropy terms and no spin–orbit coupling. They hold for this slab and coverage, and the slab's size wasn't varied for this case."], "reacting_bonds": {"mechanism_searched": "The reacting Ge atom gains OH, and the Ge atom from which it parts gains H.", "site_and_mechanism": "directly", "bonds_to_form": ["Ge46–O73", "Ge39–H74"], "bonds_to_break": ["O73–H74", "Ge46–Ge39"]}, "outcome": "One saddle was found on the path.", "values": [{"quantity": "barrier", "definition": "The energy of the saddle less that of the path's start.", "eV": {"r²SCAN+rVV10": 1.89, "HSE06-D3(BJ)": 2.1, "rev-vdW-DF2": 1.91, "RPBE": 2.23, "ωB97M-V on a cluster": 2.16}, "agreement": "The slab's 3 methods with dispersion span 0.21 eV, or 11% of r²SCAN+rVV10's value.", "zero_point_term_to_add_eV": {"r²SCAN+rVV10": -0.13}}, {"quantity": "saddle's energy from the gas", "definition": "The energy of the saddle less that of the reactants apart. It's negative where the saddle lies below the gas's level.", "eV": {"r²SCAN+rVV10": 1.58, "HSE06-D3(BJ)": 1.8, "rev-vdW-DF2": 1.62, "RPBE": 2.18, "ωB97M-V on a cluster": 1.85}, "agreement": "The slab's 3 methods with dispersion agree on the sign, and span 0.22 eV, or 14% of r²SCAN+rVV10's value. RPBE, without dispersion, has the same sign as r²SCAN+rVV10.", "zero_point_term_to_add_eV": {"r²SCAN+rVV10": -0.07}}, {"quantity": "reverse barrier", "definition": "The energy of the saddle less that of the path's end.", "eV": {"r²SCAN+rVV10": 1.08, "HSE06-D3(BJ)": 1.11, "rev-vdW-DF2": 1.03, "RPBE": 1.09, "ωB97M-V on a cluster": 1.26}, "agreement": "The slab's 3 methods with dispersion span 0.08 eV, or 7% of r²SCAN+rVV10's value.", "zero_point_term_to_add_eV": {"r²SCAN+rVV10": -0.07}}, {"quantity": "adsorption energy", "definition": "The energy of the path's start less that of the reactants apart. It's negative where the gas binds, before it reacts. Only places near the reacting sites were searched.", "eV": {"r²SCAN+rVV10": -0.31, "HSE06-D3(BJ)": -0.3, "rev-vdW-DF2": -0.28, "RPBE": -0.06, "ωB97M-V on a cluster": -0.3}, "agreement": "The slab's 3 methods with dispersion agree on the sign, and span 0.03 eV, or 10% of r²SCAN+rVV10's value. RPBE, without dispersion, has the same sign as r²SCAN+rVV10.", "zero_point_term_to_add_eV": {"r²SCAN+rVV10": 0.06}}, {"quantity": "reaction energy", "definition": "The energy of the path's end less that of the reactants apart. It's negative where the step releases energy. The product is the minimum in which this path ends, and may not be the lowest.", "eV": {"r²SCAN+rVV10": 0.5, "HSE06-D3(BJ)": 0.69, "rev-vdW-DF2": 0.6, "RPBE": 1.09, "ωB97M-V on a cluster": 0.59}, "agreement": "The slab's 3 methods with dispersion agree on the sign, and span 0.19 eV, or 38% of r²SCAN+rVV10's value. RPBE, without dispersion, has the same sign as r²SCAN+rVV10.", "zero_point_term_to_add_eV": {"r²SCAN+rVV10": 0.0}}], "rate_constants": {"about": "log₁₀ of rates in s⁻¹ over one saddle at one site, by harmonic transition-state theory. Each takes its method's energies, and r²SCAN+rVV10's quantum vibrations of the atoms that the zero-point terms cover, with those under 50 cm⁻¹ raised to that. The spread is that of the methods with dispersion. It isn't the whole error, since tunnelling, other paths, anharmonic motion and the other atoms' entropy are left out. None is given where a barrier is too low for the theory, or from a molecule that the method binds by under 3kT. They haven't been checked against measurements, and aren't rates of growth or etching.", "tables": [{"of": "From the gas over the saddle. It's for a free site and an ideal gas at 1 Torr, and holds while adsorbed molecules mostly desorb again. None is given where they would mostly fill the site.", "rates": [{"celsius": 25, "log10_per_second": {"r²SCAN+rVV10": -23.0, "HSE06-D3(BJ)": -26.7, "rev-vdW-DF2": -23.7, "RPBE": -33.1, "ωB97M-V on a cluster": -27.6}, "spread_in_decades": 4.6}, {"celsius": 250, "log10_per_second": {"r²SCAN+rVV10": -12.2, "HSE06-D3(BJ)": -14.3, "rev-vdW-DF2": -12.6, "RPBE": -17.9, "ωB97M-V on a cluster": -14.8}, "spread_in_decades": 2.6}, {"celsius": 600, "log10_per_second": {"r²SCAN+rVV10": -6.2, "HSE06-D3(BJ)": -7.5, "rev-vdW-DF2": -6.5, "RPBE": -9.7, "ωB97M-V on a cluster": -7.8}, "spread_in_decades": 1.6}]}, {"of": "From the path's start over the saddle. The molecule can desorb instead, so this doesn't rank gases by how readily they react.", "rates": [{"celsius": 25, "log10_per_second": {"r²SCAN+rVV10": -18.5, "HSE06-D3(BJ)": -22.0, "rev-vdW-DF2": -18.7, "RPBE": null, "ωB97M-V on a cluster": -23.0}, "spread_in_decades": 4.5}, {"celsius": 250, "log10_per_second": {"r²SCAN+rVV10": -6.0, "HSE06-D3(BJ)": -7.9, "rev-vdW-DF2": -6.1, "RPBE": null, "ωB97M-V on a cluster": -8.5}, "spread_in_decades": 2.5}, {"celsius": 600, "log10_per_second": {"r²SCAN+rVV10": 0.7, "HSE06-D3(BJ)": -0.5, "rev-vdW-DF2": null, "RPBE": null, "ωB97M-V on a cluster": -0.8}}]}, {"of": "Backwards from the path's end over the saddle.", "rates": [{"celsius": 25, "log10_per_second": {"r²SCAN+rVV10": -4.4, "HSE06-D3(BJ)": -4.9, "rev-vdW-DF2": -3.5, "RPBE": -4.6, "ωB97M-V on a cluster": -7.5}, "spread_in_decades": 4.0}, {"celsius": 250, "log10_per_second": {"r²SCAN+rVV10": 3.1, "HSE06-D3(BJ)": 2.8, "rev-vdW-DF2": 3.6, "RPBE": 3.0, "ωB97M-V on a cluster": 1.3}, "spread_in_decades": 2.3}, {"celsius": 600, "log10_per_second": {"r²SCAN+rVV10": 7.1, "HSE06-D3(BJ)": 6.9, "rev-vdW-DF2": 7.4, "RPBE": 7.0, "ωB97M-V on a cluster": 6.0}, "spread_in_decades": 1.4}]}]}, "notes": ["A separate search over sites and conformers found no product of this equation alone that lies more than 0.05 eV below this path's."], "states": {"about": "All of these are r²SCAN+rVV10's, unless a key names another method. An atom's number is its place in the cell, and a bonded neighbour is any atom within about 1.3 times the sum of the covalent radii, which at a saddle can be a mere contact. Energies count from the surface before the step, with any arriving gas far away. An imaginary wavenumber is from DFT's curvature along a direction that the optimiser's model gave, so its size is roughly a lower limit. Stiff vibrations are the harmonic ones above 1300 cm⁻¹, of the atoms around the reacting bonds alone. A slab's gap and edges are those of the whole thin slab at its k-points, surface states and underside included, so they aren't the material's own. Those points omit Γ, so they can overstate even the slab's gap, and serve only to compare states. Where a molecule has no bound empty level, its LUMO is a state of its box. The dipole is the whole cell's, and is positive where its positive end is on top. Bader's charges are left out where their basins were doubtful, and on a slab with covalent bonds between like atoms, where their signs can mislead. Hirshfeld's are on another scale, and are usually several times smaller. ", "in_order": [{"state": "the surface before the step", "is": "a minimum", "lengths_Å": {"Ge46–Ge39": 2.44}, "stiff_vibrations_per_cm": [2075, 2078], "bonded_neighbours_Å": {"Ge39": "Ge54 2.43, Ge48 2.44, Ge46 2.44, Ge30 2.45", "Ge46": "F72 1.77, Ge40 2.44, Ge39 2.44, Ge37 2.44"}, "hirshfeld_charges_e": {"Ge39": 0.0, "Ge46": 0.17}, "gap_eV": {"r²SCAN+rVV10": 1.48, "HSE06-D3(BJ)": 1.82}, "band_edges_from_the_vacuum_eV": {"r²SCAN+rVV10": {"highest_filled": -4.99, "lowest_empty": -3.5}, "HSE06-D3(BJ)": {"highest_filled": -5.18, "lowest_empty": -3.36}}, "dipole_e_Å": -0.22}, {"state": "the arriving gas", "is": "a molecule of H₂O", "lengths_Å": {"O73–H74": 0.96}, "stiff_vibrations_per_cm": [1629, 3778, 3882], "bonded_neighbours_Å": {"O73": "H74 0.96, H75 0.96", "H74": "O73 0.96"}, "hirshfeld_charges_e": {"O73": -0.31, "H74": 0.15}, "homo_lumo_gap_eV": {"r²SCAN+rVV10": 7.19, "HSE06-D3(BJ)": 7.95}}, {"state": "the path's start", "is": "a minimum", "energy_eV": -0.31, "lengths_Å": {"Ge46–O73": 3.9, "Ge39–H74": 4.54, "O73–H74": 0.96, "Ge46–Ge39": 2.44}, "stiff_vibrations_per_cm": [1647, 2103, 2115, 3653, 3842], "bonded_neighbours_Å": {"Ge39": "Ge54 2.44, Ge48 2.44, Ge46 2.44, Ge30 2.46", "Ge46": "F72 1.80, Ge40 2.43, Ge37 2.44, Ge39 2.44", "O73": "H74 0.96, H75 0.97", "H74": "O73 0.96"}, "hirshfeld_charges_e": {"Ge39": 0.01, "Ge46": 0.17, "O73": -0.3, "H74": 0.15}, "gap_eV": {"r²SCAN+rVV10": 1.48, "HSE06-D3(BJ)": 1.81}, "dipole_e_Å": -0.08}, {"state": "the saddle", "is": "a saddle", "energy_eV": 1.58, "lengths_Å": {"Ge46–O73": 1.9, "Ge39–H74": 1.73, "O73–H74": 1.28, "Ge46–Ge39": 3.21}, "angles_deg": {"H74–O73–Ge46": 81, "Ge39–Ge46–O73": 66, "O73–H74–Ge39": 170, "Ge46–Ge39–H74": 37}, "imaginary_wavenumber_per_cm": 910, "stiff_vibrations_per_cm": [2043, 2063, 3704], "bonded_neighbours_Å": {"Ge39": "H74 1.73, Ge54 2.42, Ge48 2.42, Ge30 2.43", "Ge46": "F72 1.79, O73 1.90, Ge37 2.42, Ge40 2.43", "O73": "H75 0.97, Ge46 1.90", "H74": "Ge39 1.73"}, "hirshfeld_charges_e": {"Ge39": -0.04, "Ge46": 0.28, "O73": -0.21, "H74": 0.01}, "gap_eV": {"r²SCAN+rVV10": 1.45, "HSE06-D3(BJ)": 1.79}, "dipole_e_Å": -0.03}, {"state": "the path's end", "is": "a minimum", "energy_eV": 0.5, "lengths_Å": {"Ge46–O73": 1.8, "Ge39–H74": 1.55, "O73–H74": 2.43, "Ge46–Ge39": 3.37}, "stiff_vibrations_per_cm": [2008, 2089, 2093, 3772], "bonded_neighbours_Å": {"Ge39": "H74 1.55, Ge30 2.40, Ge54 2.41, Ge48 2.41", "Ge46": "O73 1.80, F72 1.80, Ge40 2.45, Ge37 2.45", "O73": "H75 0.97, Ge46 1.80", "H74": "Ge39 1.55"}, "hirshfeld_charges_e": {"Ge39": 0.06, "Ge46": 0.3, "O73": -0.3, "H74": -0.09}, "gap_eV": {"r²SCAN+rVV10": 1.55, "HSE06-D3(BJ)": 1.89}, "dipole_e_Å": -0.09}]}, "structures": {"about": "Positions in Å of the reacting groups and the atoms that hold them, with the vacuum along +z. The minima and saddles are r²SCAN+rVV10's. The slab is periodic in its plane, so two bonded atoms may be printed a cell apart.", "the path's start": "Ge30 4.01 4.62 11.64; Ge37 1.98 8.11 14.05; Ge39 4.01 4.59 14.09; Ge40 6.04 8.11 14.05; Ge46 4.01 6.95 14.73; Ge48 6.03 3.47 14.86; Ge54 1.99 3.47 14.87; F72 4.02 7.02 16.53; O73 3.90 4.56 17.81; H74 4.42 4.55 18.62; H75 3.94 5.48 17.49", "the saddle": "Ge30 4.01 4.63 11.62; Ge37 1.88 8.14 14.08; Ge39 4.02 4.65 14.05; Ge40 6.10 8.14 14.08; Ge46 3.99 7.66 15.17; Ge48 5.96 3.41 14.78; Ge54 2.07 3.43 14.80; F72 4.04 8.92 16.45; O73 3.91 6.33 16.53; H74 4.08 5.58 15.50; H75 4.68 6.39 17.12", "the path's end": "Ge30 4.00 4.54 11.50; Ge37 1.96 8.17 14.14; Ge39 4.01 4.51 13.90; Ge40 6.07 8.18 14.14; Ge46 4.02 7.56 15.32; Ge48 6.01 3.53 14.83; Ge54 2.01 3.53 14.83; F72 4.01 8.81 16.61; O73 4.02 6.17 16.46; H74 4.01 6.05 14.03; H75 4.03 6.53 17.35"}, "run_times": ["search for the step's paths with the learned potential PET-MAD and D3(BJ) (75 atoms): 585 s on 16 vCPUs (AMD EPYC).", "starts for a second search with the learned potential PET-MAD and D3(BJ) (75 atoms): 167 s on 8 vCPUs (AMD EPYC).", "searches for saddles and their ends with a learned potential, and not DFT (75 atoms): 23 s on one shared H100.", "single points on a second search's paths with the learned potential PET-MAD and D3(BJ) (75 atoms): 25 s on 4 vCPUs (Intel Xeon).", "search for the lowest product with the learned potential PET-MAD and D3(BJ) (75 atoms): 232 s on 16 vCPUs (AMD EPYC).", "first guesses at the step's saddles with the learned potential PET-MAD and D3(BJ) (75 atoms): 142 s on 16 vCPUs (AMD EPYC).", "relaxations with a learned potential, and not DFT (75 atoms): 37 s on one shared H100.", "checks of the proposed structures with the learned potential PET-MAD and D3(BJ) (75 atoms): 23 s on 8 vCPUs (AMD EPYC).", "single points of a molecule or a capped cluster in HSE06-D3(BJ), ωB97M-V, r²SCAN+rVV10, in a triple-zeta basis, in PySCF, 4 runs (23 to 26 atoms): 185 to 333 s each on 16 vCPUs (AMD EPYC, Intel Xeon).", "single points of a molecule or a capped cluster in HSE06-D3(BJ), ωB97M-V, r²SCAN+rVV10, in a triple-zeta basis, in PySCF (3 atoms): 12 s on 8 vCPUs (AMD EPYC)."]}